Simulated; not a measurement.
{"formula": "NaCuTiTeSe2", "space_group": "P2_1/m", "property": "band gap", "method": {"name": "HSE06, without phonons or spin–orbit coupling", "program": "dft", "known_error": "In our tests HSE06 left no gap in two magnets that are measured to have one of about 1 eV or more."}, "notes": ["The calculation keeps the crystal's symmetry, so it could miss a gap that needs orbitals or charges to order, or atoms to pair."], "caution": "The crystal's structure or ground state is in some doubt; see the notes after the results.", "structure": {"cell": {"a": 8.011, "b": 3.751, "c": 9.367, "beta": 108}, "sites": [["Na", "2e", 0.2038, 0.25, 0.2235], ["Cu", "2e", 0.0774, 0.25, 0.5954], ["Ti", "2e", 0.6793, 0.25, 0.1595], ["Te", "2e", 0.7321, 0.25, 0.4655], ["Se", "2e", 0.106, 0.25, 0.8575], ["Se", "2e", 0.556, 0.25, 0.8648]], "relaxed_in": "r²SCAN", "starting_structure": "a calculated one from the Open Quantum Materials Database"}, "values": {"band_gap_eV": 0.0}, "ground_state": {"method": "r²SCAN", "program": "dft", "energy_above_hull_meV_per_atom": 0, "band_gap_eV": 0.0, "band_gap_with_spin_orbit_eV": 0.0, "magnetic_order": "antiferromagnetic", "kind_of_order_is_decided_in_this_method": false}, "notes_on_the_results": {"notes": ["The valence and conduction bands overlap, by at least 0.04 eV.", "The remaining notes are on the crystal's structure and ground state.", "The magnetic order is undecided, since the lowest states are too close to rank with confidence. DFT often gives a metal weak moments that the real one lacks, so this one's may not be real.", "The ground state's bands, in r²SCAN, touch or overlap only slightly, and that functional can close a real gap."]}, "run_times": {"this_property": ["HSE06 single point with band energies, 2 runs (24 atoms, 30 k-points, bands at 12 k-points, spin-polarised): 4.2 to 8.3 min each on 32 vCPUs (Intel Xeon).", "PBEsol+U single point, 6 runs (24 atoms, 6 k-points, spin-polarised): 27 to 72 s each on 4 vCPUs (Intel Xeon), summing to 4.9 min.", "PBEsol+U search for the lowest filling of the orbitals (24 atoms, 6 k-points, spin-polarised, light settings): 21 min on 4 vCPUs (Intel Xeon).", "Together these used 8.4 vCPU-hours."]}}